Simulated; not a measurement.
{"formula": "Rb3Ac(AsO4)2", "space_group": "P-3m1", "property": "spin–orbit splittings at the band edges", "method": {"name": "r²SCAN with spin–orbit coupling", "program": "dft", "known_error": "In our tests on 11 semiconductors with no atom heavier than tellurium, r²SCAN's split-off energies were typically 5% under the measured ones (in Carrier and Wei, arXiv:cond-mat/0403409), while its gaps are usually too narrow, and its spin splittings have had only one test against measurement (Sakano et al., arXiv:1205.3005)."}, "notes": ["The bands, and so the gap, were made self-consistent with spin–orbit coupling, with no atom moved.", "The crystal has an inversion, which with time reversal keeps every level twofold, so no band's spins are split.", "The remaining notes are on the crystal's structure and ground state.", "The gap in r²SCAN is typically 20 to 30% too narrow, by our tests."], "structure": {"cell": {"a": 6.164, "c": 8.087}, "sites": [["Rb", "1a", 0, 0, 0], ["Rb", "2d", "1/3", "2/3", 0.292], ["Ac", "1b", 0, 0, 0.5], ["As", "2d", "1/3", "2/3", 0.7614], ["O", "2d", "1/3", "2/3", 0.9654], ["O", "6i", 0.1851, 0.8149, 0.6816]], "relaxed_in": "r²SCAN", "starting_structure": "a calculated one from the Alexandria database"}, "values": {"r²SCAN_gap_without_the_coupling_eV": 4.44, "r²SCAN_gap_with_the_coupling_eV": 4.4, "valence_top_at": "Γ", "conduction_bottom_at": "Γ", "valence_spin_splitting_meV": 0, "valence_spin_splitting_coefficient_α_eV_Å": 0, "conduction_spin_splitting_meV": 0, "conduction_spin_splitting_coefficient_α_eV_Å": 0}, "ground_state": {"method": "r²SCAN", "program": "dft", "energy_above_hull_meV_per_atom": 16, "magnetic_order": "none"}, "notes_on_the_results": {"notes": ["Without the coupling, neither edge is a threefold level that lies clear of the other bands, so no split-off energy is given."]}, "run_times": {"this_property": ["r²SCAN+SOC single point with band energies (14 atoms, 36 k-points, with a search for the band edges over many further k-points): 1.9 min on 16 vCPUs (Intel Xeon)."]}}